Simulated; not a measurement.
{"material": "amorphous Sn₈₀Si₂₀ oxide", "family": "amorphous oxide semiconductors", "design": {"base": "Sn", "second": "Si", "second_percent": 20, "third": null, "third_percent": 0, "fourth": null, "fourth_percent": 0}, "nominal_atomic_percent": {"O": 66.67, "Si": 6.67, "Sn": 26.67}, "method": "One cell of this glass, which learned potentials quenched from the melt and DFT then relaxed. One cell's values scatter about the glass's. Springs kept the hot anions from pairing. So fast a quench leaves more disorder than a real glass has, and the composition may really crystallise or unmix. VASP then calculated the cells in r²SCAN+rVV10 at one k-point, without spin. A cell counts as relaxed if no force is over 0.15 eV/Å. A learned potential proposes how the ions follow a strain or a field, and directions in which it slides are pinned. That can leave one cell's modulus a fifth too high. The moduli are Voigt's averages, an upper bound. Neighbours are counted within 1.32 times the cation's usual distance to its three nearest anions, and their means are over the cations. The mean bond length averages each kind of bond's median. The formation energy is from the elements' crystals and molecules, whose runs had their own cutoff and k-meshes, with no correction. The electrons' responses are plain r²SCAN's. ε∞ is from our DFT code, by perturbation theory on a 3×3×3 mesh, with the cells as VASP had relaxed them. The ions' part of κ is VASP's, with Born charges from a finite field at one k-point. The spectrum is VASP's, of independent electrons on a 3×3×3 mesh, with the empty bands raised by HSE06's shift. Tauc's line is fitted where α is 30,000 to 200,000 per cm, and no gap is given where it ends well below the cells' lowest transitions. The index is at 633 nm, from our DFT code's ε∞, with that spectrum's dispersion.", "check_against_measurements": {"summary": "Against measurements on dense films and bulk glasses of oxides and oxynitrides, this method's mean error, and its root-mean-square error in a change, were: density 1% low and 5% (45 cases); Young's modulus 18% low and 21% (29 cases); index 1% high and 3% (34 cases); dielectric constant κ 3% low and 37% (76 cases); Tauc gap 13% low and 23% (31 cases, and 1 with no value). Over amorphous materials of all sorts, they were 1% high and 2% for 50 bond lengths, and 1% high and 13% for 53 coordination numbers. No formation energy or thermal conductivity was compared. Those cases had ε∞ from VASP's finite field at one k-point, so the index and κ with our DFT code's ε∞ haven't been compared with measurements.", "properties": {"density": {"bar": "met", "least_change_taken_as_resolved": "12%"}, "Young's modulus": {"bar": "missed, with an error in a change of 21% (23% among films), against a bar of 11% and 64% for predicting no change", "least_change_taken_as_resolved": "26%"}, "refractive index": {"bar": "missed, with an error in a change of 4.1% among films, against a bar of 3.5% and 19% for predicting no change", "least_change_taken_as_resolved": "7%"}, "dielectric constant κ": {"bar": "missed, with an error in a change of 37% (45% among films), against a bar of 15% and 90% for predicting no change", "least_change_taken_as_resolved": "57%"}, "mean bond length": {"bar": "missed, with an error in a change of 2.7% among films, against a bar of 2% and 22% for predicting no change", "least_change_taken_as_resolved": "4%"}, "mean coordination number": {"bar": "missed, with an error in a change of 13% (15% among films), against a bar of 10% and 69% for predicting no change", "least_change_taken_as_resolved": "17%"}}}, "atoms_in_the_cell": {"O": 66, "Si": 6, "Sn": 27}, "density_g_per_cm3": 5.96, "youngs_modulus_gpa": 112.186, "mean_coordination": 5.606, "mean_bond_length_angstrom": 2.007, "formation_energy_ev_per_atom": -1.927, "static_dielectric_constant": 14.312, "refractive_index": 2.052, "bulk_modulus_gpa": 101.742, "shear_modulus_gpa": 42.617, "electronic_dielectric_constant": 4.03, "hse06_gap_between_levels_at_gamma_ev": 2.413, "failures": [], "structure_from_the_learned_potential": {"cubic_cell_side_angstrom": 10.737, "positions_angstrom": {"O": [[0.112, 5.145, 10.431], [1.351, 0.368, 6.127], [5.767, 3.071, 6.102], [6.516, 10.027, 9.608], [2.174, 6.008, 0.462], [0.757, 5.034, 2.881], [2.897, 4.187, 9.794], [0.365, 8.335, 2.305], [3.839, 5.634, 2.642], [3.81, 10.168, 9.888], [9.723, 9.348, 5.899], [3.71, 8.757, 6.583], [9.11, 6.179, 1.735], [1.841, 1.586, 9.042], [9.971, 0.397, 3.943], [0.45, 2.872, 6.483], [4.419, 0.419, 6.99], [1.523, 8.401, 5.297], [4.277, 0.841, 4.529], [2.074, 6.584, 8.765], [1.707, 9.078, 8.261], [2.916, 3.59, 6.939], [9.342, 6.664, 8.819], [5.331, 5.364, 8.848], [0.662, 7.97, 10.598], [8.028, 1.624, 10.015], [6.937, 7.213, 9.639], [3.418, 2.82, 1.073], [1.179, 5.439, 5.971], [4.401, 8.166, 4.088], [7.008, 10.537, 4.72], [8.727, 9.075, 3.036], [2.243, 2.712, 3.435], [0.772, 4.461, 8.356], [6.16, 8.428, 7.068], [6.474, 6.198, 2.619], [3.817, 0.234, 1.847], [9.297, 0.403, 1.357], [4.384, 7.886, 9.042], [8.562, 3.962, 10.501], [2.002, 10.102, 3.514], [10.491, 3.167, 4.08], [9.32, 4.905, 6.539], [7.683, 3.81, 8.12], [9.863, 7.017, 4.349], [5.93, 4.121, 0.686], [1.434, 10.486, 0.893], [5.323, 1.544, 10.531], [6.127, 5.509, 6.188], [3.744, 6.197, 6.457], [8.206, 2.674, 2.333], [6.415, 0.729, 2.108], [5.955, 8.728, 1.515], [4.965, 2.912, 8.587], [0.405, 2.778, 1.423], [8.157, 2.207, 5.452], [10.264, 10.642, 9.665], [7.091, 0.182, 7.231], [3.091, 8.531, 1.388], [8.769, 8.59, 0.038], [9.786, 0.875, 7.448], [8.151, 4.861, 4.133], [5.473, 3.21, 3.421], [7.18, 7.69, 4.895], [8.517, 8.923, 8.19], [4.775, 6.513, 0.331]], "Si": [[2.507, 9.981, 1.971], [1.604, 5.251, 9.696], [1.403, 4.049, 6.872], [5.43, 6.749, 9.61], [0.88, 3.34, 2.865], [8.411, 7.817, 9.413]], "Sn": [[5.262, 7.298, 5.642], [0.298, 6.436, 1.328], [7.812, 9.181, 6.146], [8.082, 0.284, 3.023], [4.651, 4.449, 7.207], [0.855, 0.175, 8.099], [2.963, 10.177, 5.337], [4.039, 2.0, 2.861], [10.391, 9.558, 0.68], [5.943, 1.145, 5.799], [8.371, 0.095, 8.82], [9.422, 4.743, 8.781], [6.619, 3.127, 9.781], [4.73, 7.387, 2.273], [9.337, 2.345, 0.751], [7.567, 4.07, 6.002], [6.919, 4.192, 2.515], [5.032, 9.704, 8.211], [2.552, 8.387, 10.036], [3.849, 4.778, 0.881], [10.104, 1.566, 5.539], [10.266, 5.132, 4.716], [10.636, 8.987, 4.18], [3.518, 2.095, 9.816], [2.129, 7.37, 6.868], [5.537, 10.441, 0.635], [8.147, 7.151, 3.181]]}}, "structure_relaxed_by_dft": {"cubic_cell_side_angstrom": 10.726, "positions_angstrom": {"O": [[0.116, 5.134, 10.428], [1.367, 0.369, 6.117], [5.75, 3.074, 6.082], [6.506, 10.021, 9.595], [2.182, 6.002, 0.462], [0.76, 5.039, 2.881], [2.902, 4.174, 9.781], [0.374, 8.323, 2.298], [3.824, 5.637, 2.661], [3.793, 10.152, 9.876], [9.721, 9.352, 5.886], [3.689, 8.748, 6.594], [9.095, 6.165, 1.734], [1.832, 1.584, 9.021], [9.967, 0.399, 3.933], [0.407, 2.893, 6.479], [4.428, 0.416, 6.979], [1.528, 8.372, 5.275], [4.28, 0.827, 4.517], [2.07, 6.567, 8.753], [1.681, 9.055, 8.257], [2.91, 3.58, 6.912], [9.335, 6.649, 8.809], [5.325, 5.339, 8.85], [0.653, 7.959, 10.581], [8.012, 1.617, 10.015], [6.929, 7.205, 9.618], [3.411, 2.818, 1.081], [1.167, 5.448, 5.981], [4.406, 8.185, 4.105], [7.002, 10.524, 4.71], [8.72, 9.077, 3.017], [2.249, 2.717, 3.445], [0.776, 4.436, 8.358], [6.148, 8.433, 7.056], [6.454, 6.198, 2.636], [3.813, 0.23, 1.844], [9.298, 0.41, 1.358], [4.376, 7.866, 9.036], [8.563, 3.965, 10.487], [1.99, 10.097, 3.506], [10.478, 3.17, 4.075], [9.3, 4.932, 6.541], [7.682, 3.784, 8.109], [9.844, 7.02, 4.339], [5.934, 4.117, 0.687], [1.434, 10.461, 0.872], [5.314, 1.547, 10.523], [6.131, 5.509, 6.199], [3.741, 6.187, 6.447], [8.208, 2.672, 2.329], [6.406, 0.734, 2.104], [5.952, 8.724, 1.525], [4.961, 2.889, 8.56], [0.414, 2.775, 1.422], [8.146, 2.207, 5.435], [10.249, 10.632, 9.653], [7.099, 0.2, 7.219], [3.091, 8.516, 1.39], [8.751, 8.583, 0.042], [9.769, 0.88, 7.438], [8.141, 4.853, 4.133], [5.477, 3.203, 3.42], [7.18, 7.684, 4.893], [8.515, 8.91, 8.174], [4.78, 6.506, 0.345]], "Si": [[2.502, 9.97, 1.963], [1.609, 5.234, 9.688], [1.397, 4.042, 6.863], [5.425, 6.731, 9.606], [0.884, 3.345, 2.867], [8.403, 7.807, 9.402]], "Sn": [[5.269, 7.282, 5.643], [0.298, 6.425, 1.329], [7.808, 9.18, 6.142], [8.076, 0.298, 3.016], [4.642, 4.437, 7.199], [0.847, 0.165, 8.084], [2.972, 10.153, 5.319], [4.037, 1.997, 2.865], [10.373, 9.549, 0.677], [5.943, 1.148, 5.793], [8.359, 0.094, 8.811], [9.422, 4.73, 8.761], [6.608, 3.121, 9.767], [4.716, 7.392, 2.283], [9.337, 2.348, 0.747], [7.558, 4.067, 5.999], [6.923, 4.194, 2.516], [5.018, 9.691, 8.21], [2.547, 8.363, 10.025], [3.849, 4.776, 0.896], [10.09, 1.559, 5.531], [10.245, 5.136, 4.717], [10.636, 8.984, 4.168], [3.511, 2.092, 9.802], [2.12, 7.351, 6.858], [5.531, 10.432, 0.636], [8.132, 7.162, 3.165]]}}, "run_times": ["r²SCAN response to a field in our DFT code, 4 runs (99 to 102 atoms): 28 to 32 s each on one H100."]}